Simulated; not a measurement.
{"property": "formation energy and charge levels of a defect in a 2D semiconductor or insulator", "host": "monolayer WS₂ (2H)", "formula": "WS2", "defect": "N on a site of W", "symbol": "N_W", "series": ["Atoms on a site of W, in monolayer WS₂, with what is put in changing", "Monolayers with N on the site of a cation, with the host changing"], "method": "Plane-wave PAW DFT in our DFT code, on a free-standing monolayer that repeats only in its plane, with no symmetry and no vibrations. r²SCAN+rVV10 made 92 rough relaxations in a cell of 48 sites at one k-point, from different sites, remade bonds, random moves and net spins, and from the lowest neutral shapes among 120 relaxations in a learned potential. The search had no starts from the learned potential PET-MAD. In 3,051 other cases its starts gave a neutral form over 0.1 eV (4% of a typical gap) below the other first starts' in 1.0%, and such a form of another defect in 2.4%. That test covered only neutral states. r²SCAN+rVV10 relaxed the lowest few at each charge in the main cell of 108 sites at Γ, and HSE06, which has no dispersion here, relaxed the lowest few of those, and each charge's shape at the next. r²SCAN+rVV10 also tried HSE06's lowest. rev-vdW-DF2 relaxed only r²SCAN+rVV10's lowest, or failing that HSE06's. Each of these three functionals has its own lattice, which is held. Forces were brought under 0.025 eV/Å. The charges from −2 to +2 were tried. The screened hybrid is a single point on HSE06's structure. It is r²SCAN with a share of exact exchange that follows the sheet's calculated screening, from 7% at short range to 100% at long range. Spin–orbit coupling is only in the values that name it, which are single points with any moment along the normal. Each listed charge's lowest state in the main cell was tested by our DFT code's search for lower electronic states. A charged cell is corrected to a lone defect by our own form of the dielectric-slab correction (after Komsa and others, Phys. Rev. X 4, 031044), with r²SCAN+rVV10's static polarisabilities and the far atoms' potentials.", "lab_check_and_known_error": "This kind missed its lab check for levels, sites and ionisation energies, and passed it for the type of doping. The levels were measured by tunnelling in Mo and W dichalcogenides on substrates, while these sheets are free, and are themselves uncertain by 0.1 to 0.35 eV. With spin–orbit shifts added, HSE06's one-electron levels missed 21 measured depths by 0.30 eV on average (14% of the gap, against a mark of 10%), mostly by being shallower, and ordered 87% of clearly different pairs rightly. Its charge transition levels missed 12 by 0.29 eV (15%), the screened hybrid's by 0.27 (14%), and both ordered only 55% rightly. HSE06 had the measured type of doping in 24 of 26 cases, and the site, shape or spin in 10 of 14, some of them measured on thicker crystals, and two hosts' ionisation energies missed by 3% on average. Before doubtful measurements were set aside those were 25 of 29, 10 of 15 and, for three hosts, 6%. No formation energy was checked against a measurement. In r²SCAN+rVV10, and mostly in Mo and W dichalcogenides, a cell about twice as large moved formation energies and levels by 0.02 eV on average (under 1% of the mean energy or gap), though a shallow carrier's can move by 0.2. In that functional VASP repeated 49 formation energies to 0.02 eV on average (0.7% of their mean size), and 99 levels to under 0.01 eV (0.3% of the gap). In 59 cases from across this kind, a search with three times the starts found an HSE06 state that was over 0.1 eV lower (4% of a typical gap) at 10 of 195 charges, by up to 0.85 eV, though at none in a Mo or W dichalcogenide.", "definitions": "A defect counts as named while its guests stay near their sites and no other atom leaves its own by most of a bond. Other defects of the same atoms, such as swaps, weren't searched in full. Charge transition levels are thermodynamic, between the lowest shapes and spins found at each charge, and include the weakly screened energy of charging a sheet in vacuum. Of the band gaps, only the screened hybrid's and G₀W₀'s have that energy too, so a level just beyond another method's edge (a negative depth) can be inside a free sheet's gap. The screened hybrid's depths can be a few tenths of an eV too large, as its gap is mostly wider than G₀W₀'s and lacks spin–orbit coupling. A substrate or a dielectric would narrow the gap, and make donors and acceptors shallower. A carrier spreads over the cell if its mean weight on the outer half of the atoms is over 60% of that on all. A charge that is only such a carrier isn't counted, and a method that doesn't hold a charge has no value for its levels. A defect that is positive at mid-gap acts as a donor, and one that is negative as an acceptor, while a neutral one may still be a deep trap. There two charges are given where a level lies within 0.1 eV, and a neutral defect's spread carrier counts as given up. The screening length is 2π times the in-plane polarisability. One-electron levels are Kohn–Sham eigenvalues above that method's valence band, aligned by the far atoms with no charge correction. They're among the ten bands on either side of the last filled one, less those that spread over the cell. Without spin or spin–orbit coupling each holds two electrons. HSE06's solid reservoirs have r²SCAN+rVV10's cells, which are scaled to its own minimum unless they hold layers, chains or molecules. In a limit that is rich in one of the host's elements, the monolayer sets the other's, and no further compound is considered. A method in which the monolayer is unstable against its elements has no such limits. Heights count from the bent sheet, and nearest atoms are in Å from the defect's middle, with z along the normal. Moments are Hirshfeld's. A small v is a vacancy.", "notes": ["In r²SCAN+rVV10 the level to the charge +2 lies well inside the valence band, and isn't listed.", "In HSE06 the charge +1 is stable over less than 0.15 eV, which is within the method's error."], "host_values": {"lattice_constants_Å": {"HSE06": [3.159], "r²SCAN+rVV10": [3.17], "rev-vdW-DF2": [3.173]}, "bonds_in_HSE06_Å": {"W–S": [2.4]}, "band_gap_eV": {"HSE06": 2.36, "screened hybrid": 2.93, "r²SCAN+rVV10": 1.97, "rev-vdW-DF2": 1.86, "r²SCAN+rVV10 with spin–orbit coupling": 1.71, "G₀W₀ from r²SCAN, on HSE06's structure": 2.7}, "valence_band_from_the_vacuum_eV": {"HSE06": -6.11, "screened hybrid": -6.43, "r²SCAN+rVV10": -5.95, "rev-vdW-DF2": -5.93, "r²SCAN+rVV10 with spin–orbit coupling": -5.72}, "static_screening_length_in_r²SCAN+rVV10_Å": 37.7, "formation_energy_eV_per_formula_unit": {"HSE06": -2.74, "r²SCAN+rVV10": -2.55, "rev-vdW-DF2": -2.49}}, "formation_energy_when_neutral_eV": {"from N₂ gas and bcc W": {"HSE06": 8.64, "r²SCAN+rVV10": 7.88, "rev-vdW-DF2": 7.58}, "on the two limits": "They are lower bounds, since a guest's own compounds with the host's elements may form first, which can raise them by several eV.", "W-rich, with N from N₂ gas": {"HSE06": 8.64, "r²SCAN+rVV10": 7.88, "rev-vdW-DF2": 7.58}, "S-rich, with N from N₂ gas": {"HSE06": 5.89, "r²SCAN+rVV10": 5.34, "rev-vdW-DF2": 5.09}}, "charge_with_the_Fermi_level_at_mid_gap": {"HSE06": "0 or -1", "screened hybrid": "0 or -1", "r²SCAN+rVV10": "0 or -1", "rev-vdW-DF2": "-1"}, "charges_stable_within_the_gap": {"HSE06": [1, 0, -1], "screened hybrid": [1, 0, -1]}, "charge_transition_levels": [{"transition": "(+1/0)", "from_the_vacuum_eV": {"HSE06": -6.05, "screened hybrid": -5.98, "r²SCAN+rVV10": -5.96, "rev-vdW-DF2": -5.94, "r²SCAN+rVV10 with spin–orbit coupling": -5.95}, "above_the_valence_band_eV": {"HSE06": 0.07, "screened hybrid": 0.45, "r²SCAN+rVV10": -0.01, "rev-vdW-DF2": -0.01, "r²SCAN+rVV10 with spin–orbit coupling": -0.23}, "below_the_conduction_band_eV": {"HSE06": 2.29, "screened hybrid": 2.48, "r²SCAN+rVV10": 1.99, "rev-vdW-DF2": 1.88, "r²SCAN+rVV10 with spin–orbit coupling": 1.94}}, {"transition": "(0/-1)", "from_the_vacuum_eV": {"HSE06": -5.02, "screened hybrid": -5.04, "r²SCAN+rVV10": -5.05, "rev-vdW-DF2": -5.13, "r²SCAN+rVV10 with spin–orbit coupling": -5.02}, "above_the_valence_band_eV": {"HSE06": 1.09, "screened hybrid": 1.39, "r²SCAN+rVV10": 0.91, "rev-vdW-DF2": 0.8, "r²SCAN+rVV10 with spin–orbit coupling": 0.7}, "below_the_conduction_band_eV": {"HSE06": 1.27, "screened hybrid": 1.54, "r²SCAN+rVV10": 1.07, "rev-vdW-DF2": 1.06, "r²SCAN+rVV10 with spin–orbit coupling": 1.01}}, {"transition": "(-1/-2)", "from_the_vacuum_eV": {"HSE06": -3.43, "screened hybrid": -3.46, "r²SCAN+rVV10": -3.46, "rev-vdW-DF2": -3.51, "r²SCAN+rVV10 with spin–orbit coupling": -3.46}, "above_the_valence_band_eV": {"HSE06": 2.68, "screened hybrid": 2.97, "r²SCAN+rVV10": 2.49, "rev-vdW-DF2": 2.42, "r²SCAN+rVV10 with spin–orbit coupling": 2.26}, "below_the_conduction_band_eV": {"HSE06": -0.32, "screened hybrid": -0.04, "r²SCAN+rVV10": -0.52, "rev-vdW-DF2": -0.55, "r²SCAN+rVV10 with spin–orbit coupling": -0.55}}], "agreement_of_the_methods": "HSE06, r²SCAN+rVV10 and rev-vdW-DF2 agree on the sign of the formation energy from the elements, and span 1.06 eV, or 12% of the largest. HSE06, screened hybrid, r²SCAN+rVV10 and rev-vdW-DF2 agree on its charge at mid-gap, though a level lies close to there. From the vacuum, the 4 functionals' (+1/0) levels span 0.11 eV, or 5% of HSE06's gap. From the vacuum, the 4 functionals' (0/-1) levels span 0.11 eV, or 5% of HSE06's gap. From the vacuum, the 4 functionals' (-1/-2) levels span 0.08 eV, or 3% of HSE06's gap.", "states": [{"charge": 1, "method": "HSE06", "net_spin_μB": 0, "structure": "One N lies 0.67 Å along the normal and 0.93 Å sideways from a site of W, with 2 S at 1.72 Å and 2 W at 2.51 Å. From it, that site's other neighbours are 4 S at 2.71 (×2), 3.02 and 3.72 Å.", "Bader_charges_e": ["N -1.08"], "one_electron_levels_in_the_gap_eV": {"HSE06": ["0.96: empty, 54% on W, 45% on S", "1.24: empty, 53% on W, 45% on S", "2.24: empty, 60% on W, 29% on S, 11% on N"], "r²SCAN+rVV10 with spin–orbit coupling": ["0.39 (×2): empty", "0.65 (×2): empty", "1.56 (×2): empty", "1.69 (×2): empty"]}, "charge_correction_eV": 0.76, "nearest_atoms": ["N 0.40 0.23 0.66", "S -0.28 1.51 1.58", "S 1.17 -1.00 1.58", "S -0.41 1.63 -1.52", "S 1.21 -1.16 -1.52", "S -2.11 -1.22 1.49", "W 2.79 -0.20 0.01", "W 1.22 2.52 0.01", "S -2.13 -1.23 -1.65", "S 2.85 1.64 1.58", "W -1.91 2.52 -0.05", "W 1.23 -2.92 -0.05", "W -3.62 -0.33 -0.07", "W -2.09 -2.97 -0.07", "S 2.77 1.60 -1.56"], "next_states_found": [{"higher_by_eV": {"HSE06": 0.03}, "net_spin_μB": 0, "structure": "One N lies 1.23 Å sideways from a site of W, with 2 S at 1.74 Å and 2 W at 2.10 and 2.56 Å. From it, that site's other neighbours are 4 S at 2.75 (×2) and 3.50 (×2) Å."}, {"higher_by_eV": {"HSE06": 0.04}, "net_spin_μB": 0, "structure": "One N lies 1.07 Å along the normal from a site of W, with 3 S at 1.77 Å. From it, that site's other neighbours are 3 S at 3.08 and 3.13 (×2) Å. Its moments are opposed (a broken-symmetry state), so this isn't a true gap between multiplets."}]}, {"charge": 0, "method": "HSE06", "net_spin_μB": 1, "structure": "One N lies 1.24 Å sideways from a site of W, with 2 S at 1.74 Å and 2 W at 2.10 and 2.53 Å. From it, that site's other neighbours are 4 S at 2.75 (×2) and 3.49 (×2) Å. Around a taken site of W, S–S has closed from 3.12 to 2.73 Å.", "largest_moments_μB": ["W 0.35", "W 0.19", "W 0.08", "W 0.05"], "Bader_charges_e": ["N -1.09"], "one_electron_levels_in_the_gap_eV": {"HSE06": ["0.03: up, filled, 91% on S, 8% on W", "0.23: up, filled, 62% on W, 37% on S", "1.50: up, empty, 53% on W, 45% on S", "2.21: up, empty, 69% on W, 29% on S", "0.06: down, filled, 91% on S, 8% on W", "0.93: down, empty, 62% on W, 36% on S", "1.74: down, empty, 53% on W, 45% on S"], "r²SCAN+rVV10 with spin–orbit coupling": ["0.09: filled", "0.37: empty", "0.92: empty", "1.08: empty", "1.56: empty", "1.63: empty"]}, "nearest_atoms": ["N 0.40 0.47 0.00", "S -0.37 1.21 1.37", "S -0.37 1.21 -1.37", "W 1.19 2.42 0.00", "S -2.09 -1.42 -1.55", "S -2.09 -1.42 1.55", "W 2.73 -0.52 0.00", "S 1.32 -1.55 -1.62", "S 1.32 -1.55 1.62", "S 2.75 1.36 -1.55", "S 2.75 1.36 1.55", "W -2.01 2.31 0.00", "W -2.08 -3.18 0.00", "W -3.62 -0.52 0.00", "W 1.28 -3.21 0.00"], "next_states_found": [{"higher_by_eV": {"HSE06": 0.18}, "net_spin_μB": 3, "structure": "One N lies 1.04 Å along the normal from a site of W, with 3 S at 1.76 Å. From it, that site's other neighbours are 3 S at 3.12 Å."}, {"higher_by_eV": {"HSE06": 0.21}, "net_spin_μB": 1, "structure": "One N lies 1.06 Å along the normal from a site of W, with 3 S at 1.76 Å. From it, that site's other neighbours are 3 S at 3.07, 3.12 and 3.14 Å. Its moments are opposed (a broken-symmetry state), so this isn't a true gap between multiplets."}]}, {"charge": -1, "method": "HSE06", "net_spin_μB": 0, "structure": "One N lies 1.24 Å sideways from a site of W, with 2 S at 1.74 Å and 2 W at 2.10 and 2.50 Å. From it, that site's other neighbours are 4 S at 2.74 (×2) and 3.46 (×2) Å. Around a taken site of W, S–S has closed from 3.12 to 2.71 Å.", "Bader_charges_e": ["N -1.08"], "one_electron_levels_in_the_gap_eV": {"HSE06": ["0.22: filled, 92% on S, 8% on W", "0.51: filled, 62% on W, 36% on S", "1.75: empty, 52% on W, 46% on S"], "r²SCAN+rVV10 with spin–orbit coupling": ["0.11 (×2): filled", "0.29 (×2): filled", "1.15 (×2): empty"]}, "charge_correction_eV": 0.79, "nearest_atoms": ["N 0.42 0.46 0.00", "S -0.39 1.20 1.36", "S -0.39 1.20 -1.36", "W 1.15 2.43 0.00", "S -2.06 -1.40 1.53", "S -2.06 -1.40 -1.53", "W 2.71 -0.53 0.00", "S 1.33 -1.54 1.63", "S 1.33 -1.54 -1.63", "S 2.72 1.37 -1.55", "S 2.72 1.37 1.55", "W -2.04 2.27 0.00", "W -2.09 -3.15 0.00", "W -3.61 -0.46 0.00", "W 1.26 -3.21 0.00"], "next_states_found": [{"higher_by_eV": {"HSE06": 0.36}, "net_spin_μB": 2, "structure": "One N lies 1.07 Å along the normal from a site of W, with 3 S at 1.75 Å. From it, that site's other neighbours are 3 S at 3.13 Å."}]}, {"charge": -2, "method": "HSE06", "net_spin_μB": 1, "structure": "One N lies 1.23 Å sideways from a site of W, with 2 S at 1.74 Å and 2 W at 2.10 and 2.52 Å. From it, that site's other neighbours are 4 S at 2.74 (×2) and 3.42 (×2) Å. Around a taken site of W, S–S has closed from 3.12 to 2.72 Å.", "largest_moments_μB": ["W 0.32", "W 0.17", "W 0.14", "S 0.07", "S 0.07"], "Bader_charges_e": ["N -1.07"], "one_electron_levels_in_the_gap_eV": {"HSE06": ["0.14: up, filled, 53% on W, 43% on S", "0.42: up, filled, 91% on S, 8% on W", "0.56: up, filled, 59% on W, 40% on S", "1.33: up, filled, 51% on W, 47% on S", "0.02: down, filled, 91% on S, 8% on W", "0.21: down, filled, 47% on S, 47% on W, 6% on N", "0.58: down, filled, 91% on S, 8% on W", "0.77: down, filled, 59% on W, 39% on S", "2.09: down, empty, 54% on W, 45% on S"], "r²SCAN+rVV10 with spin–orbit coupling": ["0.03: filled", "0.07: filled", "0.30: filled", "0.38: filled", "0.42: filled", "0.54: filled", "1.09: filled", "1.46: empty"]}, "charge_correction_eV": 3.18, "nearest_atoms": ["N 0.60 0.12 0.00", "S 0.83 -0.94 1.36", "S 0.83 -0.94 -1.36", "W 2.67 -0.22 0.00", "S -2.21 -1.05 -1.54", "S -2.22 -1.06 1.55", "W 0.88 2.62 0.00", "S -0.66 1.91 1.64", "S -0.67 1.91 -1.64", "S 2.53 1.68 -1.54", "S 2.53 1.68 1.54", "W 0.96 -2.91 0.00", "W -3.76 -0.17 0.00", "W -2.19 -2.87 0.00", "W -2.19 2.69 0.00"], "next_states_found": [{"higher_by_eV": {"HSE06": 0.03}, "net_spin_μB": 1, "structure": "One N lies 1.04 Å along the normal from a site of W, with 3 S at 1.75 Å. From it, that site's other neighbours are 3 S at 3.08, 3.14 and 3.19 Å."}]}], "lowest_neutral_shapes_of_the_search": [{"method": "r²SCAN+rVV10, roughly, in the small cell", "above_the_lowest_eV": 0.0, "net_spin_μB": 1, "structure": "One N lies 1.22 Å sideways from a site of W, with 2 S at 1.76 Å and 2 W at 2.13 and 2.51 Å. From it, that site's other neighbours are 4 S at 2.73 (×2) and 3.46 (×2) Å."}, {"method": "r²SCAN+rVV10, roughly, in the small cell", "above_the_lowest_eV": 0.17, "net_spin_μB": 1, "structure": "One N lies 0.58 Å along the normal and 0.90 Å sideways from a site of W, with 2 S at 1.75 Å and 2 W at 2.53 Å. From it, that site's other neighbours are 4 S at 2.72 (×2), 3.00 and 3.50 Å."}, {"method": "r²SCAN+rVV10, roughly, in the small cell", "above_the_lowest_eV": 0.21, "net_spin_μB": 1, "structure": "One N lies 1.07 Å along the normal from a site of W, with 3 S at 1.78 (×2) and 1.80 Å. From it, that site's other neighbours are 3 S at 3.09 (×2) and 3.19 Å."}], "run_times": ["r²SCAN+rVV10 single point in our DFT code (48 atoms): 13 s on 4 vCPUs (AMD EPYC).", "r²SCAN+rVV10 rough relaxations of the search, up to eight in turn, in our DFT code, 19 runs (48 atoms): 47 to 1,239 s each on 4 vCPUs (AMD EPYC 9755).", "relaxations with a learned potential, and not DFT (48 atoms): 5 s on one shared H100.", "r²SCAN+rVV10 single point in our DFT code, 6 runs (108 atoms): 25 to 151 s each on 16 vCPUs (AMD EPYC, AMD EPYC 9755).", "r²SCAN+rVV10 relaxation in our DFT code, 17 runs (108 atoms): 75 to 373 s each on 16 vCPUs (AMD EPYC 9755, Intel Xeon 6975P-C).", "HSE06 single point in our DFT code (108 atoms): 15 s on one H200.", "HSE06 relaxation in our DFT code, 14 runs (108 atoms): 14 to 35 s each on one H100.", "HSE06 search for a lower electronic state in our DFT code, 6 runs (108 atoms): 38 to 62 s each on one H100.", "r²SCAN+rVV10 search for a lower electronic state in our DFT code, 5 runs (108 atoms): 372 to 586 s each on 16 vCPUs (AMD EPYC 9755).", "screened hybrid single point in our DFT code (108 atoms): 26 s on one H100.", "screened hybrid single point with a search for a lower electronic state in our DFT code, 4 runs (108 atoms): 42 to 112 s each on one H100.", "rev-vdW-DF2 single point in our DFT code (108 atoms): 22 s on 16 vCPUs (AMD EPYC).", "rev-vdW-DF2 relaxation with a search for a lower electronic state in our DFT code, 4 runs (108 atoms): 83 to 378 s each on 16 vCPUs (AMD EPYC 9755, Intel Xeon 6975P-C).", "r²SCAN+rVV10 spin–orbit single point in our DFT code (108 atoms): 12 s on one H200.", "r²SCAN+rVV10 spin–orbit single point with a search for a lower electronic state in our DFT code, 4 runs (108 atoms): 17 to 45 s each on one H100."]}